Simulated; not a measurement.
{"formula": "LiCeOTe", "space_group": "P4/nmm", "property": "altermagnetism and spin splitting", "method": {"name": "r²SCAN", "program": "dft", "known_error": "Its classing of a given order agreed with a second analysis for all 137 antiferromagnets in our tests, so it is as sure as the calculated order and structure."}, "notes": ["These values belong to the calculated collinear order, which may well not be the real one, and another order would have others.", "In the calculated order, spins are opposed in half of the Ce–Ce pairs at 3.73 Å and in half at 4.20 Å. The real crystal's pattern can be another.", "The values leave out spin–orbit coupling.", "The remaining notes are on the crystal's structure and ground state.", "r²SCAN leaves the 4f electron of trivalent Ce at the Fermi level, which can make an insulator a metal. A partly filled 4f shell has several states in r²SCAN, and a calculation can end in one that is up to 0.1 eV per atom above the lowest.", "r²SCAN can choose the wrong magnetic order, or give one to a crystal that really has none."], "caution": "The crystal's structure or ground state is in some doubt; see the notes after the results.", "values": {"is_altermagnet": false, "largest_spin_moment_within_a_sphere_μB": 0.94}, "structure": {"origin_choice": 2, "cell": {"a": 4.196, "c": 9.62}, "sites": [["Li", "2a", 0.75, 0.25, 0], ["Ce", "2c", 0.25, 0.25, 0.3823], ["O", "2b", 0.75, 0.25, 0.5], ["Te", "2c", 0.25, 0.25, 0.8164]], "relaxed_in": "r²SCAN", "starting_structure": "a calculated one from the Open Quantum Materials Database"}, "ground_state": {"method": "r²SCAN", "program": "dft", "energy_above_hull_meV_per_atom": 10, "magnetic_order": "antiferromagnetic", "kind_of_order_is_decided_in_this_method": false}, "notes_on_the_results": {"notes": ["It isn't an altermagnet, since a translation takes one spin's atoms to the other's, which makes the two spins' bands the same at every k-point. None of the orders that were searched is one.", "The remaining notes are on the crystal's structure and ground state.", "The magnetic order is undecided, since the states that were compared may fill their orbitals differently.", "In its magnetic order, a distortion shifts atoms by up to 0.02 Å, which is averaged out in the structure that is given.", "Beside the open 4f shell of trivalent Ce, the gap in r²SCAN usually opens at the 4f levels, and one of this size was typically a third of HSE06's in our tests."]}}